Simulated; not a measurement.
{"formula": "LaTa3O9", "space_group": "Pnma", "property": "point defect", "of": {"defect": "Cl on O's site", "site": ["O", "4c", 0.4364, 0.25, 0.5204]}, "method": {"name": "HSE06 supercell at one k-point, with the atoms held where r²SCAN left them after a search in PBEsol, and corrected for its size", "program": "VASP 6.6.1, with our DFT code for the band gap and the permittivities, and pydefect 0.10.1 for the correction", "known_error": "Twenty donors' levels were 0.13 eV from measured ones on average, but the eight deeper than 0.1 eV were 0.3 off and the worst 1.2."}, "notes": ["Only the nearest neighbours are listed, so longer bonds may be left out.", "In such a compound of Ta, HSE06's gap may be too wide as well as too narrow, and the levels' depths err with it.", "The remaining notes are on the crystal's structure and ground state.", "In a wide-gap oxide of Ti, V, Nb, Ta, Mo or W, the gap in r²SCAN is typically 0 to 15% below the measured edge of absorption, by our tests."], "caution": "Some of these results are doubtful; see the notes after them.", "structure": {"cell": {"a": 6.589, "b": 7.685, "c": 12.528}, "sites": [["La", "4c", 0.0486, 0.25, 0.5231], ["Ta", "4a", 0, 0, 0], ["Ta", "8d", 0.2188, 0.0022, 0.2836], ["O", "4c", 0.1918, 0.25, 0.3186], ["O", "4c", 0.2938, 0.25, 0.7959], ["O", "4c", 0.4364, 0.25, 0.5204], ["O", "8d", 0.0271, 0.0327, 0.1565], ["O", "8d", 0.0899, 0.017, 0.6657], ["O", "8d", 0.2165, 0.5278, 0.4568]], "relaxed_in": "r²SCAN", "starting_structure": "a measured one from the Crystallography Open Database"}, "values": {"host_band_gap_eV": 4.29, "stable_charges": [1, -1], "transition_levels": [{"charges": "+1/-1", "above_valence_band_eV": 3.86, "below_conduction_band_eV": 0.44}]}, "ground_state": {"method": "r²SCAN", "program": "our DFT code", "energy_above_hull_meV_per_atom": 0, "magnetic_order": "none"}, "notes_on_the_results": {"notes": ["Charges from +1 to −1 were calculated, in a supercell of 104 atoms whose images lie 10.1 Å apart. There, at one mean-value k-point, away from Γ, VASP relaxed twelve defect structures with PBEsol, and then, with r²SCAN, the best at each charge that the defect held. A relaxation stops, often at its first step in the second functional, once it is predicted to gain under 4 meV more in the first or 8 meV in the second, and that gain is counted. One that runs out of steps may have up to 50 meV left. The size correction (after Kumagai and Oba) uses a static permittivity taken as 30 to over 200 by axis. In our DFT code's perturbation theory with r²SCAN a polar vibration is too near zero in frequency to fix the permittivity, and that vibration is taken as real and very soft. Of three sites it is on the one that is lowest at a charge of +1, by 0.04 and 0.21 eV in PBEsol. Its other charges were started only there, and on another site its levels may differ. Of the six sites that O has, only three were calculated.", "VASP then ran HSE06 on four of the defect's structures and on the perfect cell, with the atoms held. Those are the states that were stable in r²SCAN or might become so, and the hybrid hasn't tested any other charge. The valence-band top is the perfect cell's highest level, moved by r²SCAN's step from its k-point to the true top, and the gap of 4.3 eV is HSE06's by our DFT code. These values leave out spin–orbit coupling, which narrows the ground state's gap by 0.03 eV.", "As the Fermi level rises through the gap, the defect's charge goes from +1 to −1. (+1/−1) lies 3.86 eV above the valence-band top and 0.44 eV below the conduction-band bottom. It takes more than one electron at once (negative U), and there the charge 0 lies 0.21 eV higher.", "Counting from the valence-band top, the study from r²SCAN's energies, in the same gap, has (+1/−1) at 3.80 eV.", "At a charge of +1, it has 2 Ta at 2.43 Å, 7 O at 2.67 to 2.92 Å and 1 La at 2.75 Å, where O had 2 Ta at 1.98 Å, 1 La at 2.56 Å and 6 O at 2.70 to 2.87 Å, and lies 0.5 Å off the site. At a charge of −1, it has 2 Ta at 2.48 to 2.53 Å, 7 O at 2.71 to 2.98 Å and 1 La at 2.78 Å, where O had 2 Ta at 1.98 Å, 1 La at 2.56 Å and 6 O at 2.70 to 2.87 Å, and lies 0.4 Å off the site, and one O atom has moved 0.7 Å off its site.", "Another form of this crystal is 4 meV per atom lower, so this one may be unstable to a distortion that this supercell can't hold."]}, "run_times": {"this_property": ["Our DFT code, r²SCAN single point (52 atoms, 18 k-points): 13 s on 16 vCPUs (AMD EPYC).", "Our DFT code, HSE06 single point (52 atoms, 8 k-points): 3.9 min on 16 vCPUs (AMD EPYC).", "Our DFT code, r²SCAN single point with band energies (52 atoms, 32 k-points, bands at 4 k-points): 14 s on 16 vCPUs (AMD EPYC).", "Our DFT code, r²SCAN DFPT Γ-point phonons, permittivity and Born charges with their ground state (52 atoms, 18 k-points, further k-points of its own for the field's response): 5.3 min on 16 vCPUs (AMD EPYC).", "Our DFT code, r²SCAN DFPT Γ-point phonons with their ground state (52 atoms, 72 k-points): 11 min on 16 vCPUs (AMD EPYC).", "pydefect, finite-size charge corrections, 16 runs: 3 to 4 s each on 4 vCPUs (AMD EPYC), summing to 59 s.", "Its runs, timed or not, include those on the perfect crystal, and the semilocal search for the defect's structures."]}}